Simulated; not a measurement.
{"formula": "NaMnO2", "space_group": "C2/m", "property": "refractive index and optical absorption", "method": {"name": "r²SCAN+U by independent particles, moved to HSE06's gap, without excitons, local fields, phonons or spin–orbit coupling", "program": "dft", "known_error": "We have no test on magnets, and in our tests on 54 other crystals with direct gaps over 1.2 eV, it missed the refractive index measured below the gap by 3% on average."}, "notes": ["In a magnet one shift for all transitions is crude, and those within an ion's own shell, which colour many such crystals, are missing. Its magnetic order, with its orbitals, has less symmetry than the given structure, and so adds to any difference between polarisations. Domains, or warmth, would average that part out.", "The onsets share the error of HSE06's gap. In our tests on 44 magnetic insulators of 3d metals, HSE06 missed the measured gap, mostly an edge of absorption, by 0.7 eV on average, and was usually too wide.", "The remaining notes are on the crystal's structure and ground state.", "In our tests on oxides, the gap in r²SCAN with a U missed measured ones by 0.5 eV on average, and was about as often too wide as too narrow.", "r²SCAN+U can choose the wrong magnetic order, or give one to a crystal that really has none."], "structure": {"cell": {"a": 5.675, "b": 2.867, "c": 5.774, "beta": 113.26}, "sites": [["Na", "2a", 0, 0, 0], ["Mn", "2d", 0, 0.5, 0.5], ["O", "4i", 0.2059, 0, 0.7061]], "relaxed_in": "r²SCAN+U (U = 1.7 eV on Mn)", "starting_structure": "a measured one from the Crystallography Open Database"}, "values": {"refractive_index_at_long_wavelengths": 1.95, "electronic_permittivity": 3.81, "refractive_index_at_589_nm": 2.01, "refractive_index_at_589_nm_by_polarisation": {"at 23° from c": 1.78, "at 47° from a": 2.01, "at 4° from b": 2.2}, "birefringence_at_long_wavelengths": 0.378, "birefringence_at_589_nm": 0.423, "abbe_number": 24, "onset_of_direct_absorption_at_1_per_μm_eV": 3.71, "onset_above_band_gap_eV": 0.08, "onset_of_direct_absorption_at_10_per_μm_eV": 5.09, "direct_absorption_at_589_nm_per_μm": 0, "efficiency_of_an_ideal_solar_cell_0.5_μm_thick_by_direct_absorption_percent": 0.5}, "ground_state": {"method": "r²SCAN+U", "program": "dft", "energy_above_hull_meV_per_atom": 0, "magnetic_order": "antiferromagnetic"}, "notes_on_the_results": {"notes": ["Every transition is moved up by 1.45 eV, which makes the least direct gap 3.68 eV, as in HSE06. The band gap in HSE06 is 3.64 eV, and without phonons nothing is absorbed between the two.", "The transition across r²SCAN+U's least direct gap is forbidden or nearly so: its Kane energy 2|p|²/m is under 0.01 eV. The first transition at that point whose mean Kane energy is 1 eV or more lies 1.63 eV higher.", "Some polarisation reaches 1 per μm at 3.69 eV, and at 4.48 eV all of them do, a spread of 0.79 eV. The first polarisation lies at 14° from a and the last at 6° from c, 66° apart.", "Up to 11 eV, the mean ε₂, smoothed, has 5 peaks, of which the lowest in energy and the most prominent are 0.47 at 4.0 eV, 5.4 at 5.7 eV, 5.1 at 7.0 eV and 4.4 at 8.1 eV."]}, "run_times": {"this_property": ["HSE06 single point with band energies (8 atoms, 84 k-points, bands at 9 k-points, spin-polarised): 15 s on 16 vCPUs (AMD EPYC).", "r²SCAN+U single point with independent-particle optics, 2 runs (8 atoms, 504 k-points, spin-polarised): 16 s (1 k-point for the optics, 22 empty bands) and 3.4 min (32 empty bands) on 16 vCPUs (AMD EPYC).", "Together these used 62 vCPU-minutes."]}}